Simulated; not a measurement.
{"formula": "NiPt(CN)6", "space_group": "Fm-3m", "property": "electric field gradients and quadrupole couplings", "method": {"name": "r²SCAN", "program": "dft", "known_error": "In our tests on 74 crystals, none a known magnet or with a U, 83 quadrupole couplings lay typically 10% from the measured ones, but small ones can be far off, and in four salts with nearly degenerate d orbitals Fe's Mössbauer splittings were mostly 1.6 to 3 times too large."}, "notes": ["The gradients are for atoms at rest. Vzz is the tensor's principal value of largest size. A coupling is the size of eQVzz/h, for the isotope's tabulated quadrupole moment Q (Stone, IAEA, INDC(NDS)-0833, 2021).", "Spin–orbit coupling is left out, which can move the gradients at and beside Pt. In our tests it moved some heavy elements' by next to nothing, and Bi's in Bi₂Se₃ by over half.", "The gradients are those of the magnetic state, whose order, uneven filling of the orbitals or slight distortion can give a site a gradient or an asymmetry that the structure's symmetry forbids. Where it makes a site's atoms differ, the largest is given. An NQR line leaves out the hyperfine field of that order, which would split it.", "The remaining notes are on the crystal's structure and ground state.", "r²SCAN can choose the wrong magnetic order, or give one to a crystal that really has none."], "caution": "The crystal's structure or ground state is in some doubt; see the notes after the results.", "values": {"sites": {"Ni": {"Vzz_1e21_V_per_m2": 0.0}, "Pt": {"Vzz_1e21_V_per_m2": null}, "C": {"Vzz_1e21_V_per_m2": -4.0, "asymmetry": 0.0}, "N": {"Vzz_1e21_V_per_m2": -5.85, "asymmetry": 0.0, "Vzz_axis": "along ⟨100⟩ (towards a neighbouring C)", "isotope": "14N", "quadrupole_coupling_size_MHz": 2.89, "highest_NQR_line_MHz": 2.17}}}, "structure": {"cell": {"a": 10.404}, "sites": [["Ni", "4a", 0, 0, 0], ["Pt", "4b", 0.5, 0.5, 0.5], ["C", "24e", 0.3068, 0, 0], ["N", "24e", 0.1963, 0, 0]], "relaxed_in": "r²SCAN", "starting_structure": "a calculated one from the Materials Cloud three-dimensional crystals database, as copied in the data set Massive Atomic Diversity"}, "ground_state": {"method": "r²SCAN", "program": "dft", "energy_above_hull_meV_per_atom": 349, "magnetic_order": "antiferromagnetic"}, "notes_on_the_results": {"notes": ["In 10²¹ V/m², Vzz comes out as −0.01 (asymmetry 0.00) at Pt. That isn't given as a value, since it's what is left of large parts that cancel, on which our codes have disagreed.", "Among the atoms of N, Vzz lies along 3 different directions.", "By Löwdin's projections, N's p orbital along the axis of Vzz holds 1.47 electrons, and the two across it 1.17 each on average. These counts move charge from anions to cations, so they compare only between sites with like neighbours, and to about 0.03 electron. In our tests such counts followed large changes of a gradient, but not always those of about 10%.", "The remaining notes are on the crystal's structure and ground state.", "The spins lie 7.4 Å or more apart and hardly couple, so they would be paramagnetic at all but the lowest temperatures.", "Without a U, the gap in r²SCAN of a compound with moments on an open d shell can be several times too narrow."]}, "run_times": {"this_property": ["r²SCAN single point with electric field gradients (28 atoms, 64 k-points, spin-polarised): 14 s on 16 vCPUs (AMD EPYC).", "r²SCAN single point (28 atoms, 64 k-points, spin-polarised): 19 s on 16 vCPUs (AMD EPYC).", "Together these used 8.8 vCPU-minutes."]}}